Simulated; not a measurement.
{"formula": "Er(IO3)3·2H2O", "space_group": "P-1", "property": "orbital make-up of the electronic states", "method": {"name": "r²SCAN+rVV10, with Löwdin's projections of the states", "program": "our DFT code", "known_error": "In our tests on 61 crystals, our DFT code and VASP agreed within 0.05 eV on a centre and 1 point on a share nine times in ten, but another choice of orbitals often changes a share by 10 to 60% of itself, and typically moves a centre by 0.1 eV, or by 0.3 for an early metal's d and 0.7 for a metal's p."}, "notes": ["Our DFT code projects the states on free atoms' orbitals, made orthogonal by Löwdin's method, and our own script averages over energy, so counts and shares are approximate.", "A shell's centre is the mean energy of the middle 80% of its filled states, over all its element's atoms, and its marks are the means around their 10% and 90% points. Its count includes its share of the bonds, so a formally empty shell has one too.", "What a shell has below the lowest energy that is counted, as in the 2s bands of N, O and F, is left out, so its count can be short.", "Energies are from the valence-band top, and states are counted down to −12 eV. A shell may have gaps between its marks, so its centre is a mean and needn't be a level. Weight in a distant band can pull a mark far out, and the centre too.", "The shares of the highest filled and the lowest empty state are means over any states that are degenerate with them. Those within 0.3 eV can differ, since a flatter band nearby can outweigh that state.", "The rest of the states lies in shells that aren't named, such as most elements' outer s, or in no orbital, as between the atoms. Most metals' empty p shells aren't projected on, so their neighbours' counts and shares take in part of that weight.", "The d shell of Er is wide enough to take in part of the neighbours' states, so its weight in the filled states can be too high.", "These states are calculated without spin–orbit coupling, which would split I 5p.", "The remaining notes are on the crystal's structure and ground state.", "Er is calculated as trivalent, with its 4f electrons held in the core, so their moment and levels are left out. Its PAW file is pslibrary's, regenerated with an added f projector that was set by agreement with VASP.", "The gap in r²SCAN+rVV10 is usually too narrow, but the 4f levels that are left out, above all Pr's and Tb's, can really lie inside a wide gap, and make the real one narrower still.", "The ground state's values with spin–orbit coupling are our DFT code's without it, plus the changes that VASP finds in r²SCAN, since our DFT code can't add it with our PAW files that hold 4f electrons in the core."], "values": {"filled_shells": {"Er 5d": {"electrons_per_atom": 1.2, "centre_eV": -3.34, "lower_mark_eV": -6.6, "upper_mark_eV": -1.2}, "H 1s": {"electrons_per_atom": 0.4, "centre_eV": -6.62, "lower_mark_eV": -7.4, "upper_mark_eV": -3.7}, "I 5p": {"electrons_per_atom": 2.2, "centre_eV": -4.85, "lower_mark_eV": -7.0, "upper_mark_eV": -2.0}, "O 2p": {"electrons_per_atom": 4.9, "centre_eV": -2.34, "lower_mark_eV": -6.0, "upper_mark_eV": -0.5}}, "shares_within_0.3_eV_of_the_valence_band_top_percent": {"O 2p": 87, "I 5p": 5, "the rest": 7}, "shares_within_0.3_eV_of_the_conduction_band_bottom_percent": {"I 5p": 54, "O 2p": 28, "Er 5d": 2, "H 1s": 1, "the rest": 16}, "shares_of_the_highest_filled_state_percent": {"O 2p": 87, "I 5p": 5, "the rest": 8}, "shares_of_the_lowest_empty_state_percent": {"I 5p": 55, "O 2p": 27, "Er 5d": 1, "H 1s": 1, "the rest": 16}}, "structure": {"cell": {"a": 7.245, "b": 7.402, "c": 9.255, "alpha": 79.38, "beta": 84.27, "gamma": 71.41}, "sites": [["Er", "2i", 0.227, 0.1597, 0.176], ["H", "2i", 0.0207, 0.5756, 0.1311], ["H", "2i", 0.1927, 0.5432, 0.2385], ["H", "2i", 0.3722, 0.2606, 0.4325], ["H", "2i", 0.3236, 0.0658, 0.4778], ["I", "2i", 0.1649, 0.7517, 0.4857], ["I", "2i", 0.2351, 0.9015, 0.865], ["I", "2i", 0.4012, 0.3464, 0.8045], ["O", "2i", 0.0774, 0.9756, 0.3514], ["O", "2i", 0.1122, 0.7237, 0.8589], ["O", "2i", 0.1349, 0.4807, 0.1785], ["O", "2i", 0.1908, 0.9178, 0.0605], ["O", "2i", 0.2105, 0.2812, 0.9304], ["O", "2i", 0.2572, 0.4342, 0.6447], ["O", "2i", 0.2852, 0.1916, 0.4136], ["O", "2i", 0.3199, 0.6042, 0.3559], ["O", "2i", 0.34, 0.82, 0.5719], ["O", "2i", 0.4841, 0.7407, 0.8829], ["O", "2i", 0.4942, 0.9015, 0.2293]], "relaxed_in": "r²SCAN+rVV10", "starting_structure": "a calculated one from the Materials Project"}, "ground_state": {"method": "r²SCAN+rVV10", "program": "our DFT code", "energy_above_hull_meV_per_atom": 0, "magnetic_order_without_4f_moments": "none"}, "run_times": {"this_property": ["Our DFT code, r²SCAN+rVV10 single point with density of states (38 atoms, 48 k-points, 384-point k-mesh for the density of states): 1.9 min on 16 vCPUs (AMD EPYC)."]}}